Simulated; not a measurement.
{"material": "amorphous Al₃₈Nb₃₀Mg₁₈Hf₁₄ oxide", "family": "amorphous high-κ oxides", "design": {"base": "Al", "second": "Mg", "second_percent": 18, "third": "Nb", "third_percent": 30, "fourth": "Hf", "fourth_percent": 14, "nitrogen": 0}, "nominal_atomic_percent": {"Al": 13.67, "Hf": 5.04, "Mg": 6.47, "Nb": 10.79, "O": 64.03}, "method": "One cell of this glass, which learned potentials quenched from the melt and DFT then relaxed. One cell's values scatter about the glass's. Springs kept the hot anions from pairing. So fast a quench leaves more disorder than a real glass has, and the composition may really crystallise or unmix. VASP then calculated the cells in r²SCAN+rVV10 at one k-point, without spin. A learned potential proposes how the ions follow a strain or a field, and directions in which it slides are pinned. That can leave one cell's modulus a fifth too high. The moduli are Voigt's averages, an upper bound. Neighbours are counted within 1.32 times the cation's usual distance to its three nearest anions, and their means are over the cations. The mean bond length averages each kind of bond's median. The formation energy is from the elements' crystals and molecules, with no correction. The electrons' responses are plain r²SCAN's. The spectrum is of independent electrons on a finer mesh, with the empty bands raised by HSE06's shift. Tauc's line is fitted where α is 30,000 to 200,000 per cm, and no gap is given where it ends well below the cells' lowest transitions. The index is at 633 nm, from ε∞ in a finite field, with that spectrum's dispersion.", "check_against_measurements": {"summary": "Against measurements on dense films and bulk glasses of oxides and oxynitrides, this method's mean error, and its root-mean-square error in a change, were: density 1% low and 5% (45 cases); Young's modulus 18% low and 21% (29 cases); index 1% high and 3% (34 cases); dielectric constant κ 3% low and 37% (76 cases); Tauc gap 13% low and 23% (31 cases, and 1 with no value). Over amorphous materials of all sorts, they were 1% high and 2% for 50 bond lengths, and 1% high and 13% for 53 coordination numbers. No formation energy or thermal conductivity was compared.", "properties": {"density": {"bar": "met", "least_change_taken_as_resolved": "12%"}, "Young's modulus": {"bar": "missed, with an error in a change of 21% (23% among films), against a bar of 11% and 64% for predicting no change", "least_change_taken_as_resolved": "26%"}, "refractive index": {"bar": "missed, with an error in a change of 4.1% among films, against a bar of 3.5% and 19% for predicting no change", "least_change_taken_as_resolved": "7%"}, "dielectric constant κ": {"bar": "missed, with an error in a change of 37% (45% among films), against a bar of 15% and 90% for predicting no change", "least_change_taken_as_resolved": "57%"}, "Tauc gap": {"bar": "missed, with an error in a change of 23%, against a bar of 9% and 39% for predicting no change", "least_change_taken_as_resolved": "26%"}, "mean bond length": {"bar": "missed, with an error in a change of 2.7% among films, against a bar of 2% and 22% for predicting no change", "least_change_taken_as_resolved": "4%"}, "mean coordination number": {"bar": "missed, with an error in a change of 13% (15% among films), against a bar of 10% and 69% for predicting no change", "least_change_taken_as_resolved": "17%"}}}, "atoms_in_the_cell": {"Al": 14, "Hf": 5, "Mg": 7, "Nb": 10, "O": 63}, "density_g_per_cm3": 4.865, "youngs_modulus_gpa": 131.89, "mean_coordination": 5.333, "mean_bond_length_angstrom": 1.957, "formation_energy_ev_per_atom": -3.133, "static_dielectric_constant": 15.775, "refractive_index": 1.967, "tauc_gap_ev": 4.289, "bulk_modulus_gpa": 119.812, "shear_modulus_gpa": 50.09, "electronic_dielectric_constant": 3.733, "hse06_gap_between_levels_at_gamma_ev": 4.166, "failures": [], "structure_from_the_learned_potential": {"cubic_cell_side_angstrom": 10.491, "positions_angstrom": {"Al": [[3.706, 0.826, 7.252], [7.007, 3.196, 2.724], [8.425, 3.138, 10.276], [2.644, 3.801, 7.502], [1.513, 9.169, 8.381], [4.155, 8.622, 8.073], [8.339, 4.884, 8.383], [9.914, 5.195, 6.096], [7.624, 0.537, 3.812], [0.391, 8.59, 0.314], [9.209, 0.757, 1.156], [10.421, 6.14, 9.542], [1.232, 8.076, 5.895], [1.91, 5.614, 4.876]], "Hf": [[0.572, 5.268, 2.024], [9.932, 8.74, 3.222], [2.817, 7.686, 2.64], [6.06, 8.589, 2.858], [6.312, 10.245, 9.838]], "Mg": [[2.705, 6.389, 9.809], [2.899, 3.215, 2.735], [4.739, 3.657, 5.812], [3.936, 8.742, 5.307], [0.502, 0.308, 6.03], [5.359, 2.873, 0.203], [7.962, 6.417, 0.512]], "Nb": [[6.788, 7.068, 6.397], [5.077, 5.651, 1.687], [5.221, 5.414, 8.568], [8.08, 2.084, 6.714], [10.138, 2.797, 3.998], [7.958, 5.771, 3.679], [8.857, 9.577, 8.043], [0.63, 1.578, 8.968], [3.198, 0.109, 0.528], [4.518, 0.86, 3.874]], "O": [[1.224, 7.576, 9.348], [9.075, 5.372, 2.137], [1.928, 0.518, 7.726], [7.703, 0.735, 0.262], [3.305, 4.942, 8.65], [9.602, 7.35, 0.067], [2.159, 9.144, 1.295], [7.529, 0.469, 7.918], [9.892, 5.525, 7.906], [6.009, 5.804, 0.088], [0.73, 7.377, 2.267], [4.914, 10.255, 8.078], [3.424, 1.123, 2.282], [4.716, 6.985, 3.073], [8.275, 3.709, 3.832], [8.195, 3.111, 8.475], [5.61, 9.262, 0.986], [1.068, 5.277, 0.12], [5.247, 8.117, 6.643], [3.724, 0.26, 5.548], [1.162, 3.148, 8.242], [2.76, 4.519, 5.917], [9.025, 1.473, 2.778], [0.843, 1.78, 4.855], [3.825, 2.537, 7.277], [7.175, 6.175, 8.221], [5.409, 5.406, 6.664], [4.793, 1.053, 10.405], [9.466, 3.347, 6.141], [10.117, 9.777, 1.449], [7.056, 6.913, 2.145], [4.28, 3.939, 1.451], [4.011, 9.296, 3.338], [1.953, 1.298, 10.399], [8.105, 8.42, 6.736], [8.029, 9.472, 3.036], [0.164, 8.995, 7.114], [6.677, 7.213, 4.554], [6.52, 2.663, 6.102], [6.07, 10.126, 4.344], [3.042, 9.465, 9.449], [4.1, 2.638, 4.244], [0.177, 4.701, 4.434], [4.44, 7.203, 9.018], [5.728, 3.743, 9.033], [8.618, 0.902, 5.258], [7.169, 3.196, 0.99], [3.466, 6.573, 1.059], [2.337, 5.344, 3.135], [9.857, 2.048, 10.485], [7.797, 8.85, 9.347], [9.208, 7.139, 4.018], [0.715, 6.425, 5.989], [6.326, 1.66, 3.177], [0.122, 9.88, 9.448], [0.655, 9.317, 4.662], [2.643, 8.548, 7.038], [8.841, 4.881, 10.081], [6.173, 4.724, 3.148], [8.18, 5.62, 5.751], [2.535, 7.412, 4.7], [9.884, 0.984, 7.627], [0.795, 3.212, 2.491]]}}, "structure_relaxed_by_dft": {"cubic_cell_side_angstrom": 10.485, "positions_angstrom": {"Al": [[3.712, 0.826, 7.252], [6.941, 3.225, 2.769], [8.295, 2.96, 10.289], [2.662, 3.8, 7.475], [1.538, 9.159, 8.389], [4.177, 8.61, 8.08], [8.353, 4.812, 8.447], [9.916, 5.171, 6.111], [7.61, 0.536, 3.789], [0.368, 8.547, 0.323], [9.211, 0.776, 1.123], [10.449, 6.124, 9.513], [1.237, 8.065, 5.899], [1.887, 5.616, 4.865]], "Hf": [[0.551, 5.255, 1.994], [9.934, 8.762, 3.215], [2.791, 7.689, 2.624], [6.06, 8.6, 2.829], [6.332, 10.341, 9.773]], "Mg": [[2.723, 6.372, 9.806], [2.855, 3.202, 2.746], [4.752, 3.683, 5.772], [3.949, 8.712, 5.295], [0.576, 0.307, 6.045], [5.285, 2.913, 0.255], [7.98, 6.292, 0.551]], "Nb": [[6.776, 7.024, 6.407], [5.079, 5.669, 1.732], [5.248, 5.394, 8.603], [8.062, 2.075, 6.691], [10.109, 2.784, 4.013], [7.958, 5.773, 3.699], [8.884, 9.573, 8.048], [0.633, 1.583, 8.964], [3.214, 0.109, 0.532], [4.504, 0.853, 3.876]], "O": [[1.236, 7.564, 9.344], [9.056, 5.392, 2.145], [1.947, 0.504, 7.727], [7.727, 1.019, 0.132], [3.322, 4.916, 8.646], [9.573, 7.295, 0.024], [2.129, 9.164, 1.286], [7.511, 0.452, 7.857], [9.889, 5.466, 7.925], [5.98, 5.786, 0.096], [0.699, 7.399, 2.196], [4.937, 10.261, 8.09], [3.402, 1.132, 2.276], [4.702, 7.003, 3.105], [8.255, 3.716, 3.828], [8.154, 3.046, 8.46], [5.685, 9.331, 0.958], [1.095, 5.27, 0.107], [5.27, 8.13, 6.649], [3.741, 0.237, 5.556], [1.182, 3.131, 8.205], [2.771, 4.529, 5.891], [8.997, 1.465, 2.746], [0.844, 1.761, 4.829], [3.837, 2.536, 7.236], [7.199, 6.114, 8.236], [5.428, 5.416, 6.664], [4.794, 1.088, 10.404], [9.471, 3.333, 6.129], [10.05, 9.758, 1.407], [7.005, 6.874, 2.138], [4.23, 3.973, 1.498], [4.008, 9.302, 3.304], [1.986, 1.299, 10.366], [8.124, 8.356, 6.82], [8.013, 9.459, 3.018], [0.196, 8.99, 7.113], [6.697, 7.24, 4.564], [6.511, 2.683, 6.065], [6.063, 10.113, 4.338], [3.073, 9.441, 9.448], [4.07, 2.629, 4.238], [0.174, 4.697, 4.439], [4.443, 7.174, 9.004], [5.694, 3.698, 9.044], [8.613, 0.929, 5.213], [7.071, 3.291, 1.045], [3.489, 6.618, 1.054], [2.296, 5.388, 3.11], [9.913, 2.053, 10.477], [7.856, 8.971, 9.446], [9.218, 7.157, 3.992], [0.713, 6.415, 6.01], [6.301, 1.662, 3.184], [0.15, 9.87, 9.441], [0.678, 9.313, 4.655], [2.668, 8.534, 7.036], [8.821, 4.738, 10.128], [6.122, 4.743, 3.25], [8.195, 5.618, 5.727], [2.52, 7.409, 4.689], [9.877, 0.964, 7.604], [0.762, 3.219, 2.484]]}}, "run_times": ["melt and quench on the learned potential PET-MAD-S 1.6 (with VASP's single points, to correct its pressure), 6 runs (98 to 99 atoms): 4,863 to 6,925 s each on 4 vCPUs (AMD EPYC).", "r²SCAN+rVV10 relaxation in VASP, 6 runs (98 to 99 atoms): 264 to 543 s each on 16 vCPUs (AMD EPYC).", "r²SCAN response to a field in VASP, 4 runs (98 to 99 atoms): 1,371 to 1,803 s each on 16 vCPUs (AMD EPYC).", "r²SCAN+rVV10 force constants in VASP, 4 runs (98 to 99 atoms): 655 to 728 s each on 16 vCPUs (AMD EPYC).", "r²SCAN+rVV10 elastic constants in VASP, 6 runs (98 to 99 atoms): 654 to 1,881 s each on 16 vCPUs (AMD EPYC, Intel Xeon).", "HSE06 levels in VASP, 4 runs (98 to 99 atoms): 148 to 216 s each on 16 vCPUs (AMD EPYC, Intel Xeon).", "r²SCAN optical spectrum in VASP, 4 runs (98 to 99 atoms): 413 to 898 s each on 16 vCPUs (AMD EPYC, Intel Xeon)."]}